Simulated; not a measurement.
{"material": "amorphous Al₀.₆Si₀.₄O₀.₃₈N₀.₈₈ on 4H-SiC", "family": "amorphous insulators on GaN and silicon carbide", "design": {"channel": "4H-SiC", "host": "Al", "guest": "Si", "share": 0.4, "nitrogen": 0.7}, "what": "one cell of amorphous Al₀.₆Si₀.₄O₀.₃₈N₀.₈₈", "formula": "Al35N51O22Si23", "method": "Quenched from the melt with the learned potential PET-MAD, which also gave the vibrations, and relaxed with its cell in r²SCAN (our DFT code). The gap with vibrations is from one snapshot, so its difference from the gap at rest is noisy. A gap is at Γ. It passes over one filled level for every 20 anions, and up to as many empty ones that are spread over fewer than ten atoms. The optical permittivity is from r²SCAN in VASP.", "check_against_measurements": {"summary": "Barriers for holes were compared with 18 photoemission values from three groups, mostly of simple oxides on GaN. A change of insulator within one group's values was 0.63 eV off, against 1.03 eV for predicting no change, but among the metal oxides alone it was hardly better than predicting no change. Barriers for electrons failed the same check (1.6 eV off, no better than no change), and oxynitrides, the interface's own dipole and the other properties are unchecked.", "properties": {"barrier for holes": {"bar": "missed, with an error in a change of 0.63 eV, where 0.5 was allowed and predicting no change gives 1.03", "least_change_taken_as_resolved": "0.65 eV"}}, "failed": {"barrier for electrons": "an error in a change of 1.63 eV, against a bar of 0.50 and 1.60 for predicting no change"}}, "known_limit": "Against 12 measured cases on GaN and SiC, ten of this method's conduction edges were within about 0.8 eV, as often high as low. MgO's was about 3 eV too low, and that of an oxide of Al and Ti 1.5 eV too high. So a change in the barrier for electrons between insulators was no better than predicting none.", "caveats": ["By our own rule, a cell is partly crystallised if its cations' strongest Bragg peak is over half a perfect crystal's. Glassy ones have 0.15 to 0.4 of it, and some lie between.", "The hybrid's gaps of these glasses can miss those of real films by about 2 eV either way. Silica's is 9.9 eV against a measured 8.9 (Afanas'ev and Stesmans, 2000), and MgO's barriers on GaN are 2.3 eV for holes and 0.1 for electrons, against a measured 1.2 and 2.8 (Supardan and colleagues, 2019)."], "quench_ps": 13.8, "partly_crystallised": false, "density_g_cm3": 2.755, "optical_permittivity_zz": 3.437, "gap_ev": {"r2scan": 3.3, "hse06": 4.184, "dielectric_dependent_pbe0": 5.277, "dielectric_dependent_pbe0_with_vibrations": 5.119}, "cations": {"Al": {"anions_around": 4.057, "median_bond_angstrom": 1.875}, "Si": {"anions_around": 3.957, "median_bond_angstrom": 1.719}}, "largest_force_left_ev_angstrom": 0.022, "structure_from_learned_potential": {"lattice_angstrom": [[11.71, 0.0, 0.0], [0.0, 11.71, 0.0], [0.0, 0.0, 11.71]], "sites_fractional": [["O", 0.5692, 0.2607, 0.7778], ["N", 0.9691, 0.9368, 0.0697], ["N", 0.7673, 0.3013, 0.0038], ["Al", 0.7536, 0.5945, 0.2687], ["Al", 0.0544, 0.1279, 0.7005], ["Si", 0.5248, 0.2452, 0.1634], ["N", 0.4045, 0.5154, 0.1915], ["N", 0.0798, 0.8228, 0.6384], ["Al", 0.2325, 0.9949, 0.3492], ["N", 0.808, 0.1023, 0.4362], ["Al", 0.9393, 0.9499, 0.9037], ["Si", 0.4008, 0.3983, 0.4624], ["N", 0.3851, 0.4602, 0.6015], ["Al", 0.2709, 0.5394, 0.8962], ["Si", 0.7192, 0.747, 0.07], ["N", 0.2112, 0.4799, 0.0307], ["Si", 0.0535, 0.3642, 0.5629], ["Si", 0.0911, 0.7496, 0.767], ["O", 0.1772, 0.0351, 0.6689], ["Al", 0.4637, 0.1393, 0.3955], ["Al", 0.1302, 0.4525, 0.3272], ["Al", 0.0685, 0.2401, 0.1613], ["N", 0.4159, 0.596, 0.9023], ["Si", 0.334, 0.8059, 0.4703], ["N", 0.7746, 0.5267, 0.4078], ["O", 0.6694, 0.6816, 0.7738], ["Al", 0.0577, 0.8001, 0.0167], ["O", 0.9985, 0.513, 0.3602], ["N", 0.3895, 0.0159, 0.3271], ["N", 0.4425, 0.8937, 0.1202], ["N", 0.3861, 0.2583, 0.1145], ["N", 0.8811, 0.9494, 0.3135], ["N", 0.9569, 0.6701, 0.7188], ["O", 0.5825, 0.6508, 0.5687], ["N", 0.3013, 0.6953, 0.1041], ["Si", 0.1118, 0.9828, 0.1083], ["N", 0.1514, 0.1222, 0.0725], ["Al", 0.3097, 0.1455, 0.0421], ["Si", 0.7624, 0.9303, 0.6815], ["Al", 0.3001, 0.3917, 0.1379], ["O", 0.7209, 0.3081, 0.547], ["O", 0.2393, 0.4069, 0.8332], ["Al", 0.0393, 0.1693, 0.4238], ["Al", 0.0728, 0.1619, 0.9345], ["N", 0.0213, 0.2902, 0.0076], ["O", 0.7823, 0.1175, 0.1722], ["N", 0.1767, 0.8987, 0.0127], ["N", 0.5472, 0.1038, 0.5432], ["N", 0.7911, 0.6662, 0.9638], ["Al", 0.6442, 0.6153, 0.9057], ["N", 0.0326, 0.662, 0.0743], ["Si", 0.8576, 0.0981, 0.2905], ["O", 0.9394, 0.6753, 0.4908], ["N", 0.5918, 0.3769, 0.1736], ["Al", 0.1658, 0.6054, 0.1141], ["Al", 0.1094, 0.4037, 0.9349], ["O", 0.6491, 0.4664, 0.9295], ["O", 0.1548, 0.1885, 0.8102], ["Si", 0.5925, 0.7391, 0.6742], ["N", 0.8121, 0.2851, 0.7875], ["N", 0.0187, 0.0243, 0.512], ["Al", 0.2841, 0.3753, 0.6953], ["O", 0.1522, 0.9482, 0.2346], ["N", 0.224, 0.8991, 0.4711], ["Al", 0.2814, 0.1117, 0.7658], ["N", 0.9642, 0.0873, 0.8279], ["N", 0.986, 0.4583, 0.8544], ["O", 0.6082, 0.5942, 0.2432], ["Al", 0.4404, 0.6108, 0.5904], ["Al", 0.8562, 0.8835, 0.1759], ["O", 0.5508, 0.1857, 0.2856], ["N", 0.8053, 0.7231, 0.1878], ["Al", 0.6712, 0.3244, 0.8626], ["Si", 0.366, 0.7144, 0.8302], ["N", 0.3793, 0.7777, 0.3296], ["Si", 0.4382, 0.9808, 0.8592], ["N", 0.7305, 0.8901, 0.0622], ["Si", 0.9506, 0.7622, 0.5968], ["Si", 0.7112, 0.9525, 0.9324], ["O", 0.4432, 0.8746, 0.5305], ["Al", 0.8653, 0.7347, 0.8411], ["Al", 0.7036, 0.4198, 0.0785], ["Al", 0.8897, 0.6192, 0.0849], ["N", 0.5265, 0.4461, 0.4037], ["O", 0.8083, 0.5048, 0.146], ["N", 0.8509, 0.8729, 0.5754], ["N", 0.5694, 0.9468, 0.9158], ["Si", 0.5122, 0.9675, 0.6048], ["N", 0.5767, 0.7082, 0.0282], ["N", 0.4361, 0.0236, 0.7191], ["N", 0.9264, 0.4528, 0.5804], ["Al", 0.2438, 0.5412, 0.5413], ["Al", 0.6716, 0.4276, 0.4598], ["N", 0.9926, 0.2449, 0.6204], ["Al", 0.8997, 0.3437, 0.9175], ["Si", 0.4216, 0.8968, 0.2605], ["O", 0.2799, 0.4668, 0.4111], ["N", 0.1812, 0.3367, 0.2283], ["Si", 0.8874, 0.9751, 0.4608], ["Si", 0.5174, 0.8445, 0.0063], ["N", 0.3953, 0.8366, 0.907], ["Si", 0.7331, 0.1678, 0.0529], ["N", 0.765, 0.0873, 0.9327], ["N", 0.0082, 0.8117, 0.8703], ["N", 0.3731, 0.262, 0.4347], ["O", 0.5946, 0.171, 0.0652], ["O", 0.1847, 0.5854, 0.2636], ["N", 0.3472, 0.079, 0.9092], ["N", 0.1046, 0.3239, 0.4386], ["N", 0.6243, 0.8806, 0.6545], ["Al", 0.3235, 0.6473, 0.2567], ["Al", 0.4311, 0.6147, 0.0601], ["Al", 0.7048, 0.147, 0.5415], ["N", 0.2199, 0.6814, 0.8103], ["Al", 0.0009, 0.5169, 0.7137], ["N", 0.7615, 0.078, 0.6813], ["N", 0.7976, 0.8878, 0.8242], ["Si", 0.8216, 0.1365, 0.8022], ["O", 0.1817, 0.1279, 0.3816], ["O", 0.343, 0.234, 0.6921], ["N", 0.3134, 0.6762, 0.529], ["N", 0.9746, 0.1808, 0.2766], ["O", 0.4521, 0.7182, 0.7148], ["Al", 0.2339, 0.2655, 0.3664], ["Al", 0.4872, 0.1796, 0.686], ["N", 0.1438, 0.4593, 0.634], ["Si", 0.1289, 0.942, 0.5671], ["Al", 0.8521, 0.3194, 0.6357], ["Si", 0.5317, 0.4798, 0.2567], ["Al", 0.3062, 0.8375, 0.0469], ["Si", 0.9081, 0.5412, 0.4585]]}, "structure_after_r2scan": {"lattice_angstrom": [[11.768, -0.018, -0.138], [-0.018, 11.828, 0.116], [-0.138, 0.116, 11.507]], "sites_fractional": [["O", 0.5706, 0.2629, 0.7687], ["N", 0.9705, 0.9348, 0.0694], ["N", 0.7666, 0.303, 0.0014], ["Al", 0.7522, 0.5937, 0.267], ["Al", 0.051, 0.1198, 0.6938], ["Si", 0.5242, 0.2488, 0.1601], ["N", 0.4033, 0.5141, 0.1936], ["N", 0.0781, 0.8181, 0.6352], ["Al", 0.2308, 0.0012, 0.3547], ["N", 0.8062, 0.1, 0.4354], ["Al", 0.9404, 0.9484, 0.9026], ["Si", 0.4035, 0.3987, 0.4639], ["N", 0.3871, 0.4608, 0.6047], ["Al", 0.2703, 0.5382, 0.8963], ["Si", 0.7221, 0.7479, 0.0702], ["N", 0.2083, 0.4801, 0.0313], ["Si", 0.0563, 0.3661, 0.5627], ["Si", 0.0895, 0.7482, 0.7679], ["O", 0.1774, 0.0279, 0.6768], ["Al", 0.4623, 0.1419, 0.3927], ["Al", 0.1301, 0.4519, 0.325], ["Al", 0.0695, 0.2369, 0.1635], ["N", 0.4144, 0.5945, 0.9026], ["Si", 0.3299, 0.8061, 0.4725], ["N", 0.7758, 0.5223, 0.4062], ["O", 0.6722, 0.6849, 0.7701], ["Al", 0.0586, 0.8013, 0.0204], ["O", 0.0007, 0.5155, 0.3593], ["N", 0.3848, 0.0208, 0.3216], ["N", 0.4455, 0.8906, 0.1212], ["N", 0.3844, 0.2602, 0.1128], ["N", 0.8832, 0.951, 0.3155], ["N", 0.9553, 0.669, 0.7209], ["O", 0.5781, 0.6568, 0.5648], ["N", 0.3038, 0.6923, 0.1018], ["Si", 0.1118, 0.9826, 0.1112], ["N", 0.1522, 0.1205, 0.0737], ["Al", 0.3094, 0.1438, 0.0441], ["Si", 0.7617, 0.9308, 0.6816], ["Al", 0.2991, 0.3914, 0.1388], ["O", 0.7238, 0.3036, 0.5426], ["O", 0.2415, 0.4045, 0.8369], ["Al", 0.039, 0.1749, 0.4332], ["Al", 0.0718, 0.1615, 0.9323], ["N", 0.0213, 0.2863, 0.007], ["O", 0.7807, 0.1184, 0.1714], ["N", 0.1786, 0.8968, 0.0221], ["N", 0.5459, 0.1032, 0.54], ["N", 0.7929, 0.6692, 0.9648], ["Al", 0.6485, 0.6173, 0.9039], ["N", 0.033, 0.6627, 0.0747], ["Si", 0.8585, 0.0987, 0.2911], ["O", 0.9345, 0.6743, 0.4891], ["N", 0.5912, 0.3794, 0.1701], ["Al", 0.1672, 0.6054, 0.111], ["Al", 0.1098, 0.4006, 0.9355], ["O", 0.6528, 0.4686, 0.9212], ["O", 0.1525, 0.1868, 0.807], ["Si", 0.5907, 0.7433, 0.671], ["N", 0.8141, 0.2832, 0.7839], ["N", 0.0169, 0.0257, 0.5231], ["Al", 0.2865, 0.3746, 0.6985], ["O", 0.1441, 0.9544, 0.2439], ["N", 0.2236, 0.9012, 0.4758], ["Al", 0.2788, 0.1123, 0.7673], ["N", 0.9622, 0.0864, 0.8272], ["N", 0.9864, 0.4554, 0.8538], ["O", 0.6072, 0.5931, 0.2409], ["Al", 0.4406, 0.6108, 0.5927], ["Al", 0.8596, 0.8824, 0.1786], ["O", 0.5518, 0.1884, 0.2851], ["N", 0.8092, 0.7217, 0.191], ["Al", 0.6728, 0.326, 0.8555], ["Si", 0.3654, 0.7137, 0.8304], ["N", 0.3712, 0.7817, 0.3293], ["Si", 0.4377, 0.9811, 0.8597], ["N", 0.7331, 0.8895, 0.065], ["Si", 0.9473, 0.7602, 0.5955], ["Si", 0.7111, 0.9546, 0.9338], ["O", 0.4407, 0.8749, 0.5313], ["Al", 0.8664, 0.7371, 0.8413], ["Al", 0.704, 0.4204, 0.075], ["Al", 0.8915, 0.6203, 0.0889], ["N", 0.5287, 0.4443, 0.4045], ["O", 0.8069, 0.506, 0.1451], ["N", 0.8492, 0.8716, 0.577], ["N", 0.5698, 0.9449, 0.9154], ["Si", 0.5103, 0.9692, 0.6037], ["N", 0.5798, 0.7085, 0.0263], ["N", 0.4355, 0.025, 0.7174], ["N", 0.9293, 0.4509, 0.58], ["Al", 0.2463, 0.5393, 0.5403], ["Al", 0.6744, 0.4221, 0.4554], ["N", 0.9941, 0.2413, 0.6096], ["Al", 0.8999, 0.3426, 0.9167], ["Si", 0.4156, 0.9002, 0.2605], ["O", 0.2837, 0.4662, 0.4108], ["N", 0.1813, 0.3352, 0.2283], ["Si", 0.8869, 0.9761, 0.4641], ["Si", 0.5188, 0.8426, 0.0074], ["N", 0.3947, 0.836, 0.906], ["Si", 0.7297, 0.1708, 0.0504], ["N", 0.7602, 0.0902, 0.9312], ["N", 0.01, 0.8141, 0.869], ["N", 0.3758, 0.2635, 0.4363], ["O", 0.592, 0.176, 0.0619], ["O", 0.186, 0.5844, 0.2632], ["N", 0.3483, 0.0764, 0.9118], ["N", 0.1075, 0.3284, 0.4383], ["N", 0.6235, 0.8834, 0.6529], ["Al", 0.3238, 0.6462, 0.2586], ["Al", 0.4331, 0.6133, 0.0613], ["Al", 0.7031, 0.145, 0.5381], ["N", 0.2189, 0.6814, 0.8113], ["Al", 0.0023, 0.5173, 0.7135], ["N", 0.7617, 0.0764, 0.6789], ["N", 0.7983, 0.8901, 0.8276], ["Si", 0.8208, 0.1361, 0.8011], ["O", 0.1822, 0.1306, 0.3968], ["O", 0.3409, 0.2338, 0.6926], ["N", 0.3121, 0.675, 0.5299], ["N", 0.9745, 0.1821, 0.281], ["O", 0.4529, 0.7194, 0.7159], ["Al", 0.2338, 0.2665, 0.3712], ["Al", 0.4841, 0.1797, 0.6815], ["N", 0.146, 0.4601, 0.6347], ["Si", 0.1288, 0.9397, 0.5713], ["Al", 0.8559, 0.3159, 0.6308], ["Si", 0.532, 0.4788, 0.2554], ["Al", 0.3087, 0.8343, 0.0456], ["Si", 0.9094, 0.5403, 0.4561]]}, "run_times": ["r²SCAN and HSE06 on the channel's crystal in our DFT code (8 atoms): 8 s on 16 vCPUs (Intel Xeon).", "melt, quench and vibrations of the glass with PET-MAD, 6 runs (131 atoms): 1,250 to 4,583 s each on 4 vCPUs (AMD EPYC, Intel Xeon).", "r²SCAN relaxation of the glass in our DFT code, 6 runs (131 atoms): 103 to 404 s each on 16 vCPUs (AMD EPYC, Intel Xeon).", "levels of the glass in our DFT code, once with HSE06 and twice with dielectric-dependent PBE0, 6 runs (131 atoms): 139 to 274 s each on 16 vCPUs (AMD EPYC).", "melt and quench of the insulator on the channel with PET-MAD, 10 runs (301 atoms): 587 to 1,867 s each on 16 vCPUs (AMD EPYC, Intel Xeon).", "r²SCAN relaxation of the stack in our DFT code, 10 runs (397 atoms): 137 to 647 s each on 16 vCPUs (Intel Xeon)."]}